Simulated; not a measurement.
{"formula": "KTlHgF6", "space_group": "P312", "property": "band gap", "method": {"name": "HSE06, without phonons or spin–orbit coupling, but for the values that name the coupling", "program": "dft"}, "notes": ["HSE06's band edges were sought on its k-mesh, at points where the ground state's bands lie at or near their edges, and where its own levels pointed to a narrower gap. So a place that symmetry doesn't fix is usually taken from those bands, and is only rough.", "The change that spin–orbit coupling makes to the gap is from HSE06 made self-consistent with it.", "Coordinates of k are in the reciprocal axes of the conventional cell."], "structure": {"cell": {"a": 6.047, "c": 5.299}, "sites": [["K", "1a", 0, 0, 0], ["Tl", "1d", "1/3", "2/3", 0.5], ["Hg", "1f", "2/3", "1/3", 0.5], ["F", "6l", 0.0167, 0.3723, 0.7168]], "relaxed_in": "r²SCAN", "starting_structure": "a calculated one from the Alexandria database"}, "values": {"band_gap_eV": 4.17, "gap_type": "indirect", "valence_top_at": "near k = (0.33, 0.33, 0.14)", "conduction_bottom_at": "Γ", "least_direct_gap_eV": 4.3, "least_direct_gap_at": "Γ", "band_gap_with_spin_orbit_eV": 4.04, "least_direct_gap_with_spin_orbit_eV": 4.15}, "ground_state": {"method": "r²SCAN", "program": "dft", "energy_above_hull_meV_per_atom": 54, "band_gap_eV": 2.85, "band_gap_with_spin_orbit_eV": 2.71, "magnetic_order": "none"}, "notes_on_the_results": {"on_the_method": {"known_error": "In our tests on ten ionic halides to which it gave 4 to 6 eV, HSE06 was 1.1 to 2.6 eV narrower than the measured band gap."}}, "run_times": {"this_property": ["HSE06 single point with band energies, 2 runs (9 atoms): 15 s (24 k-points, bands at 2 k-points) and 30 s (80 k-points, bands at 4 k-points) on 16 vCPUs (Intel Xeon).", "HSE06+SOC single point with band energies (9 atoms, 24 k-points, bands at 2 k-points): 74 s on 16 vCPUs (AMD EPYC).", "Together these used 32 vCPU-minutes."]}}